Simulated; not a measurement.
{"formula": "C14H15NO2", "space_group": "P-1", "property": "effective masses", "method": {"name": "r²SCAN+rVV10 without spin–orbit coupling or phonons, as the bare bands' conductivity masses, averaged over each edge's carriers at 300 K", "program": "The DFT code and BoltzTraP2 26.3.1"}, "notes": ["A carrier's mass is the harmonic mean over directions.", "The distance to the next band is the least at one k-point, among the states within 0.1 eV of the edge.", "Coordinates of k are in the reciprocal axes of the conventional cell.", "The remaining notes are on the crystal's structure and ground state.", "In a crystal of molecules, the gap in r²SCAN+rVV10 was typically 35 to 45% narrower than by G₀W₀ in our tests."], "caution": "Some of these results are doubtful; see the notes after them.", "structure": {"cell": {"a": 6.901, "b": 8.487, "c": 10.226, "alpha": 64.7, "beta": 89.6, "gamma": 83.45}, "sites": [["C", "2i", 0.1628, 0.0368, 0.3376], ["C", "2i", 0.1748, 0.7308, 0.1745], ["C", "2i", 0.225, 0.585, 0.6046], ["C", "2i", 0.223, 0.3104, 0.1532], ["C", "2i", 0.2214, 0.4922, 0.109], ["C", "2i", 0.2514, 0.2416, 0.0529], ["C", "2i", 0.2497, 0.6001, 0.9653], ["C", "2i", 0.278, 0.3515, 0.9073], ["C", "2i", 0.2769, 0.5317, 0.8637], ["C", "2i", 0.3015, 0.2828, 0.7999], ["C", "2i", 0.3013, 0.3062, 0.5727], ["C", "2i", 0.3107, 0.6478, 0.7082], ["C", "2i", 0.3369, 0.114, 0.8087], ["C", "2i", 0.3364, 0.1295, 0.6651], ["H", "2i", 0.0359, 0.0272, 0.2788], ["H", "2i", 0.0654, 0.6108, 0.5985], ["H", "2i", 0.0727, 0.8052, 0.0814], ["H", "2i", 0.1368, 0.9834, 0.4528], ["H", "2i", 0.1181, 0.7487, 0.2675], ["H", "2i", 0.2494, 0.1025, 0.0855], ["H", "2i", 0.2448, 0.7818, 0.681], ["H", "2i", 0.2495, 0.7399, 0.9303], ["H", "2i", 0.2799, 0.6511, 0.4966], ["H", "2i", 0.2925, 0.9623, 0.3205], ["H", "2i", 0.2865, 0.3734, 0.4561], ["H", "2i", 0.3192, 0.7757, 0.1513], ["H", "2i", 0.366, -0.0054, 0.9073], ["H", "2i", 0.3642, 0.0246, 0.6318], ["H", "2i", 0.4677, 0.6521, 0.6928], ["O", "2i", 0.1907, 0.215, 0.2956], ["O", "2i", 0.1873, 0.5475, 0.2147], ["N", "2i", 0.2832, 0.3973, 0.6555]], "relaxed_in": "r²SCAN+rVV10", "starting_structure": "a measured one from the Crystallography Open Database"}, "values": {"electron_mass_mₑ": 3.2, "electron_masses_by_direction_mₑ": {"at 11° from the normal to the ab plane": 2.3, "at 19° from [1−10]": 2.7, "at 20° from a": 7.4}, "electron_density_of_states_mass_mₑ": 3.2, "effective_density_of_conduction_states_at_300_K_per_cm3": 1.4e+20, "conduction_bottom_at": "zone-boundary point k = (0, 0.5, 0.5)", "distance_to_the_next_conduction_band_eV": 0.17, "hole_mass_mₑ": 9.4, "hole_masses_by_direction_mₑ": {"at 14° from [101]": 5.2, "at 19° from [01−1]": 14, "at 27° from [10−1]": 18}, "hole_density_of_states_mass_mₑ": 8.5, "effective_density_of_valence_states_at_300_K_per_cm3": 6.2e+20, "valence_top_at": "near k = (0.16, −0.06, 0.25)", "distance_to_the_next_valence_band_eV": 0.01}, "ground_state": {"method": "r²SCAN+rVV10", "program": "dft", "energy_above_hull_meV_per_atom": 195, "magnetic_order": "none"}, "notes_on_the_results": {"notes": ["HSE06 puts the valence top at zone-boundary point k = (0, 0, 0.5), so the holes' masses may differ from these.", "The remaining notes are on the crystal's structure and ground state.", "Its volume ends 6% smaller than in the measured structure from which it began. The calculation leaves out thermal and zero-point expansion."], "on_the_method": {"known_error": "We have no test on crystals of molecules or on bands as narrow as its electrons' and holes', whose masses depend strongly on the functional, and whose real carriers often hop as small polarons."}}, "run_times": {"this_property": ["r²SCAN+rVV10 single point with band energies, 6 runs (64 atoms, 24 k-points): from 9 s (bands at 1 k-point) to 76 s (bands at 114 k-points) on 16 vCPUs (Intel Xeon), summing to 4.4 min.", "BoltzTraP2, band interpolation and Boltzmann transport (64 atoms, 4 bands, 432 irreducible k-points): 4 s on 4 vCPUs (AMD EPYC).", "Together these used 70 vCPU-minutes."]}}